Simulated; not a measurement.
{"formula": "Cu2MnGaS4", "space_group": "I-42m", "property": "lattice thermal conductivity", "of": {"temperature_K": 300}, "method": {"name": "the phonons' Boltzmann equation with three-phonon, four-phonon and isotope scattering but none by electrons or spins, and wave-like tunnelling between branches, on forces from r²SCAN", "program": "The DFT code, phono3py 4.13 and FourPhonon 1.3, with our own scripts for the force constants", "known_error": "In our test on six metals, against the lattice's part in published calculations that have the electrons' scattering, three came within 15% and three were about 2 to 4 times too high, and four carbides and nitrides that we checked for their high values were 4 to 9 times too high."}, "notes": ["The conductivity is a mean over directions, for the perfect lattice as it is at 0 K, whether or not that survives to this temperature.", "The force constants were fitted to the forces in 140 randomly displaced supercells, without the long-range forces of Born charges, which need a gap.", "The forces are those of the ferromagnetic state that was calculated, at 0 K. Heat that the spins carry is left out, and so is their scattering of phonons. That scattering would lower the lattice's part, above all where the spins are disordered.", "In r²SCAN the crystal has no gap, or one of under 0.1 eV. Heat that electrons carry, which is most of a good metal's, is left out, and so is their scattering of phonons. In our test, InAs, InSb and black phosphorus, whose calculated gaps are under 0.1 eV, came within 13% of their measured conductivities. Cu, TiC and θ-TaN came within 15% of the lattice's part in published calculations that have that scattering, but W was 4 times as high. Al was about 2 to 3.5 times as high as published even without it. TiN, HfN, TaC and NbC, which were checked for their high values, were 4 to 9 times as high as published lattice parts.", "The strongest bonds set the cubic forces' share, which says little of a loosely held atom.", "The carriers' medians are weighted by the heat that each mode carries, and that of the free path needn't be the product of the other two. These medians follow whichever modes still carry the heat, so more scattering can raise them.", "Branches are counted from the lowest at each wavevector.", "The phonons' mesh has 1,210 wavevectors, and a listed mode's share of the heat is that of all its equivalent wavevectors together. The modes nearest Γ also stand for the longer waves that the mesh misses, so their shares, and those of the lowest frequencies, depend on the mesh. The four-phonon rates are sampled at random, so the lifetime and share of a mode that is scattered mostly that way can be far off.", "Tunnelling between branches is in the conductivity, and is left out of the shares of the heat and of the medians.", "The grains' walls are taken to scatter every phonon. The values by axis within one grain include tunnelling.", "The crystal is taken as perfectly ordered, and any mixing of its elements on one kind of site, as in a solid solution, would usually lower the conductivity, and greatly if their masses differ widely.", "The heat capacity and the diffusivity too are the vibrations' alone.", "The supercells' electrons are smeared by 0.2 eV, which weakens any anomaly that comes from the Fermi surface.", "Wavevectors q are in the reciprocal axes of the conventional cell.", "The remaining notes are on the crystal's structure and ground state.", "Without a U, r²SCAN can turn an insulating sulfide or selenide with moments into a metal, as r²SCAN did GaV₄S₈ in our tests, though most such metals had no gap in HSE06 either.", "r²SCAN can give a metal moments that are too large, or that the real one lacks, and can choose the wrong order."], "caution": "Some of these results are doubtful; see the notes after them.", "structure": {"cell": {"a": 5.346, "c": 10.558}, "sites": [["Cu", "4d", 0, 0.5, 0.25], ["Mn", "2a", 0, 0, 0], ["Ga", "2b", 0, 0, 0.5], ["S", "8i", 0.2438, 0.2438, 0.3714]], "relaxed_in": "r²SCAN", "starting_structure": "a calculated one from the Alexandria database"}, "values": {"conductivity_W_per_m_K": 12, "conductivity_by_axis_W_per_m_K": {"a": 12, "b": 12, "c": 12}, "isotopically_pure_conductivity_W_per_m_K": 12, "conductivity_in_100_nm_grains_W_per_m_K": 5.1, "conductivity_by_axis_within_one_100_nm_grain_W_per_m_K": {"a": 5.1, "b": 5.1, "c": 4.9}, "frequency_below_which_heat_is_carried_in_100_nm_grains_cm-1": {"50%": 57, "90%": 120}, "percent_of_heat_by_the_lowest_three_branches_in_100_nm_grains": 79, "lattice_thermal_diffusivity_mm2_per_s": 6.1, "isochoric_heat_capacity_MJ_per_m3_K": 1.99, "heat_carriers": {"median_free_path_nm": 150, "median_speed_km_per_s": 2.5, "median_lifetime_ps": 56, "percent_of_heat_capacity_that_carries_half_the_heat": 0.82}, "frequency_below_which_heat_is_carried_cm-1": {"50%": 44, "90%": 76}, "percent_of_heat_by_frequency_cm-1": {"0 to 20": 9, "20 to 40": 29, "40 to 60": 37, "60 to 80": 15, "80 to 100": 3, "100 to 120": 2, "over 120": 4}, "percent_of_heat_by_branch": {"1": 32, "2": 33, "3": 26, "4": 1, "5": 1, "6": 1, "7 to 24": 7}, "modes_that_carry_the_most_heat": [{"branch": 3, "at": "q = (1/11, 0, 1/5)", "equivalent_wavevectors": 8, "frequency_cm-1": 44, "speed_km_per_s": 5.0, "lifetime_ps": 80, "percent_of_heat": 5.0}, {"branch": 3, "at": "q = (1/11, 0, 0)", "equivalent_wavevectors": 4, "frequency_cm-1": 28, "speed_km_per_s": 4.8, "lifetime_ps": 160, "percent_of_heat": 5.0}, {"branch": 3, "at": "q = (1/11, 1/11, 1/5)", "equivalent_wavevectors": 8, "frequency_cm-1": 55, "speed_km_per_s": 5.0, "lifetime_ps": 53, "percent_of_heat": 2.9}, {"branch": 3, "at": "q = (0, 0, 1/5)", "equivalent_wavevectors": 2, "frequency_cm-1": 31, "speed_km_per_s": 4.8, "lifetime_ps": 160, "percent_of_heat": 2.9}, {"branch": 2, "at": "q = (1/11, 0, 0)", "equivalent_wavevectors": 4, "frequency_cm-1": 17, "speed_km_per_s": 2.9, "lifetime_ps": 240, "percent_of_heat": 2.7}, {"branch": 3, "at": "q = (1/11, 1/11, 0)", "equivalent_wavevectors": 4, "frequency_cm-1": 43, "speed_km_per_s": 5.1, "lifetime_ps": 84, "percent_of_heat": 2.5}, {"branch": 2, "at": "q = (1/11, 0, 1/5)", "equivalent_wavevectors": 8, "frequency_cm-1": 25, "speed_km_per_s": 2.8, "lifetime_ps": 120, "percent_of_heat": 2.4}, {"branch": 1, "at": "q = (1/11, 0, 0)", "equivalent_wavevectors": 4, "frequency_cm-1": 16, "speed_km_per_s": 2.9, "lifetime_ps": 190, "percent_of_heat": 2.1}], "heat_capacity_weighted_anharmonic_linewidth_percent_of_frequency": 2.2, "cubic_forces_at_classical_thermal_displacements_percent_of_harmonic": 22, "four_phonon_percent_of_heat_carrying_phonons_scattering": 18, "tunnelling_percent_of_conductivity": 1}, "ground_state": {"method": "r²SCAN", "program": "dft", "energy_above_hull_meV_per_atom": 8, "magnetic_order": "ferromagnetic"}, "notes_on_the_results": {"notes": ["Its phonons live so long that scattering by electrons, which is left out, may well dominate. So the conductivity may be several times too high, and fall too fast with temperature.", "The conductivity would be 22% higher without four-phonon scattering, and unchanged in the relaxation-time approximation.", "Our own correction for the longest sound waves, which phono3py's mesh samples poorly, gives 13% of the conductivity.", "By the fitted force constants, the lowest optical mode at Γ is 89 cm⁻¹, moving the atoms mostly perpendicular to c, with 42% of its kinetic energy on Cu, 27% on Mn and 21% on S; and the lowest mode of the waves that double the cell, at q = (1/2, 0, 1/2), is 62 cm⁻¹, with 46% of its kinetic energy on Cu, 26% on S and 26% on Ga. A mode can be low because its atoms are heavy, so these shares needn't show which atom is held most loosely.", "A separate calculation of its harmonic spectrum, by frozen waves, found no imaginary mode at its own wavevectors.", "The remaining notes are on the crystal's structure and ground state.", "The Mn ions lie on a symmetry axis and, by a rough count from the net moment, may have their d level partly filled. Uniform strains that split it led to no clearly lower state, but no run started from a Jahn–Teller distortion that alternates from ion to ion. So r²SCAN could have missed a gap that needs such a distortion, or an order of the orbitals or charges."]}, "run_times": {"this_property": ["Drawing of randomly displaced supercells: 1 s on 4 vCPUs (Intel Xeon).", "r²SCAN single point, 144 runs (spin-polarised): from 17 s (24 atoms, 32 k-points) to 87 s (40 atoms, 72 k-points) on 16 vCPUs (AMD EPYC), summing to 84 min.", "phono3py and FourPhonon, phonon Boltzmann transport with three-phonon scattering and randomly sampled four-phonon processes, after a fit of force constants to given forces (8 atoms, 1,210 three-phonon q-points): 3.4 min on 16 vCPUs (AMD EPYC).", "Together these used 23 vCPU-hours."]}}